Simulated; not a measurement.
{"formula": "Tl2PbCl8", "space_group": "C2/m", "property": "Bader charges", "method": {"name": "r²SCAN+rVV10, with Bader's analysis of the density", "program": "our DFT code", "known_error": "In our tests on over 100 crystals, our DFT code's and VASP's mean charges of an element differed by 0.01 e in the median, and by about 0.3 e at most, in perchlorates, where our DFT code's match a calculation with all the electrons."}, "notes": ["Sites are numbered by element in the order of the structure's list, and are given only where an element's atoms differ by 0.05 e or more.", "A Bader charge is not an oxidation state: in a salt it's usually smaller, and in an alloy it also counts how the atoms share the space.", "Our own script averages the atoms' charges, and gives any maximum of the density on a bond between two like atoms of a non-metal or metalloid to those atoms.", "The values leave out spin–orbit coupling.", "The remaining notes are on the crystal's structure and ground state.", "The gap of a halide in r²SCAN+rVV10 is typically 25 to 35% too narrow, by our tests."], "caution": "The crystal's structure or ground state is in some doubt; see the notes after the results.", "structure": {"cell": {"a": 13.835, "b": 6.982, "c": 6.715, "beta": 105.5}, "sites": [["Tl", "4i", 0.2366, 0, 0.733], ["Pb", "2a", 0, 0, 0], ["Cl", "4i", 0.1774, 0, 0.3374], ["Cl", "4i", 0.4107, 0, 0.7531], ["Cl", "8j", 0.1264, 0.2513, 0.8151]], "relaxed_in": "r²SCAN+rVV10", "starting_structure": "a calculated one from the Alexandria database"}, "values": {"mean_charges_e": {"Tl": 1.35, "Pb": 1.38, "Cl": -0.51}, "charges_of_unlike_sites_e": {"Cl1": -0.6, "Cl2": -0.42, "Cl3": -0.51}, "mean_basin_volumes_Å3": {"Tl": 20.5, "Pb": 24.5, "Cl": 30.2}}, "ground_state": {"method": "r²SCAN+rVV10", "program": "our DFT code", "energy_above_hull_meV_per_atom": 71, "magnetic_order": "none"}, "notes_on_the_results": {"notes": ["The remaining notes are on the crystal's structure and ground state.", "The crystal's relaxation moved far from the starting structure.", "Another structure of this formula, one from Alexandria in space group C2/c, lies 7 meV per atom below the crystal."]}, "run_times": {"this_property": ["Our DFT code, r²SCAN+rVV10 single point with Bader charges (11 atoms, 135 k-points): 7 s on 16 vCPUs (AMD EPYC)."]}}